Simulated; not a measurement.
{"formula": "InGaO3", "space_group": "P6_3/mmc", "property": "the band gap in LAK, TASK, mTASK or HLE17, semilocal stand-ins for a hybrid", "method": {"name": "a meta-GGA made for gaps, starting from the crystal as relaxed in r²SCAN", "program": "VASP 6.6.1", "settings": {"functional": "TASK"}, "run_in": "TASK", "in_general": "Each meta-GGA is self-consistent on the ground state's structure and magnetic order, without spin–orbit coupling. In our tests against measured gaps, mean errors for s–p semiconductors and wide-gap insulators were: TASK +0.1 and −0.5 eV, mTASK +0.4 and +0.5, LAK −0.2 and −2.4, HLE17 −0.3 and −1.7, and r²SCAN −0.6 and −2.5. All were low for oxides with empty d shells, and TASK averaged −0.7 in oxides and fluorides. VASP gives the levels, and our own scripts find the band edges. Any check in GPAW calls Libxc through a wrapper of our own for LAK and HLE17, and makes some of its PAW files afresh."}, "values": {"band_gap_in_TASK_in_eV": 3.26, "excess_of_the_least_direct_gap_over_the_band_gap_in_TASK_in_eV": 0.22}, "structure": {"cell": {"a": 3.321, "c": 12.045}, "sites": [["In", "2a", 0, 0, 0], ["Ga", "2c", "1/3", "2/3", 0.25], ["O", "2b", 0, 0, 0.25], ["O", "4f", "1/3", "2/3", 0.0875]], "relaxed_in": "r²SCAN", "starting_structure": "a measured one from the Crystallography Open Database"}, "notes_on_the_results": {"notes": ["Band gap in TASK, by VASP, on the structure that r²SCAN gave: 3.26 eV, indirect, from a point near k = (0.25, 0, 0) to Γ. The least direct gap is 3.48 eV, at Γ. Here k is in the reciprocal axes of the conventional cell.", "Band gap in r²SCAN itself, by our DFT code in the ground state: 2.22 eV, indirect, from a point near k = (0.25, 0, 0) to Γ."]}, "run_times": {"this_calculation": ["VASP, TASK ground state and band-edge search (10 atoms, 98 k-points): 2.5 min on 16 vCPUs (Intel Xeon)."]}}